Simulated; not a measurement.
{"material": "TaB₂ on 4H-SiC(0001)", "family": "contacts to silicon carbide", "design": {"semiconductor": "4H-SiC", "face": "(0001)", "contact": "TaB2"}, "name": "TaB₂ on 4H-SiC(0001)", "semiconductor": "4H-SiC", "semiconductor_face": "(0001)", "contact": "TaB2", "contact_structure": "AlB₂ type", "contact_space_group": "P6/mmm", "spin": "none, so any magnetic order is left out", "terminating_element": null, "segregated_element": null, "method": "Periodic cells of alternating semiconductor and contact, each with two interfaces and its own orientation of the contact, which takes the strain. The learned potential PET-MAD chose each cell's endings and arrangement. Our DFT code then relaxed all but the semiconductor's middle in r²SCAN (PAW, 480 eV). A barrier joins r²SCAN's Fermi level to the bulk's HSE06 band edges through the electrostatic potential in that middle, with spin–orbit coupling in the valence edge. It is the named face's, and the interface energy is the mean of that face's and the opposite one's. The interface energy is against the bulk semiconductor and the strained contact, whose strain energy is the learned potential's, at the chemical potentials given, which are in the middle of any range that is left free, and against the pure element for any added atoms. That with no reservoir has each cell at the potentials that favour it least, of those that the two crystals allow. A relaxation has settled once its forces are under 0.12 eV/Å and the next step promises under 0.03 eV, or once they are under 0.35 eV/Å and two steps have gained under 0.03 eV.", "check_against_measurements": {"summary": "This method failed its comparison with measurements on such contacts. Against 8 published barriers of cleanly laid or reacted contacts on bare 6H-SiC, it was 0.39 eV off (root mean square), and 0.18 eV too high on average. Seven more, on oxygen-covered 3C-SiC, were 0.71 eV too low. Over all 15, the difference between two contacts was 0.51 eV off, which is worse than the 0.41 eV of predicting none, and had the right sign in only 12 of 23 pairs that differ by 0.2 eV or more. Most compounds, and interface energies, are unchecked. The calculated gaps are 0.11 to 0.14 eV under the measured ones in Hara's thesis (Kyoto University). So these values are this method's, and aren't known to be a real contact's.", "properties": {}}, "notes": ["with one cell, the barrier is that of the arrangement found, and another search could give a different one", "on this polar face the barrier is rough, as the potential's slope in the semiconductor's middle is followed in a straight line to the face", "every interface is clean and at 0 K; the search lets the outer 3 to 4 Å of each crystal mix, which for a reactive metal can take up most or all of the contact, as that may be only 11 Å thick", "the search is short and can miss the lowest arrangement, and the barriers have no image lowering or band bending", "the k-mesh is shifted to leave out the zone's centre, so states at a band's very edge aren't sampled; a negative barrier means that the Fermi level lies in the band, and its size is rough", "VASP supplied the band edges' small steps from the k-mesh to the true extrema, and the spin–orbit shift", "the search could add or remove outer atoms, so the element that meets the contact needn't be the one that usually ends this face"], "caution": "Some of these results are doubtful; see the notes after them.", "electron_barrier_eV": 0.03, "hole_barrier_eV": 3.1, "hse06_band_gap_eV": 3.14, "interface_energy_J_per_m2": 1.41, "interface_energy_with_no_reservoir_J_per_m2": 2.75, "values_are": "means over the cells", "cells_without_a_result": 0, "barrier_standard_error_eV": 0.27, "barrier_standard_error_is": "from the 0.27 eV by which such a contact's cells usually scatter", "chemical_potentials_against_the_elements_eV": {"Si": -0.36, "C": -0.36, "Ta": -1.02, "B": -0.51}, "cells": [{"contact_face": "(0001)", "contact_strains_percent": [-0.5, -0.5], "area_angstrom2": 24.6, "formula": "C27B24Si30Ta15", "electron_barrier_eV": 0.03, "hole_barrier_eV": 3.1, "interface_energy_J_per_m2": 1.41, "rough_electron_barrier_at_the_opposite_face_eV": 0.32, "k_mesh": [6, 6, 1], "largest_force_eV_per_angstrom": 0.085, "relaxation_settled": true, "thickest_mixed_layer_angstrom": 0.0, "contact_atoms": 39, "contact_atoms_over_3.6_angstrom_from_the_semiconductors": 30, "structure_from_the_learned_potential": {"lattice_angstrom": [[0.0, 5.327, 0.0], [-4.614, -2.664, 0.0], [-0.003, 1.786, 39.731]], "species": ["B", "B", "B", "B", "B", "B", "Ta", "Ta", "Ta", "Si", "Si", "Si", "C", "C", "C", "Si", "Si", "Si", "C", "C", "C", "Si", "Si", "Si", "C", "C", "C", "Si", "Si", "Si", "C", "C", "C", "Si", "Si", "Si", "C", "C", "C", "Si", "Si", "Si", "C", "C", "C", "Si", "Si", "Si", "C", "C", "C", "Si", "Si", "Si", "C", "C", "C", "Si", "Si", "Si", "C", "C", "C", "Si", "Si", "Si", "Ta", "Ta", "Ta", "B", "B", "B", "B", "B", "B", "Ta", "Ta", "Ta", "B", "B", "B", "B", "B", "B", "Ta", "Ta", "Ta", "B", "B", "B", "B", "B", "B", "Ta", "Ta", "Ta"], "cartesian_positions_angstrom": [[-3.076, -0.006, -15.765], [-1.538, 2.658, -15.765], [-4.614, 2.658, -15.765], [-4.614, -0.894, -15.745], [-1.538, 4.434, -15.745], [-3.076, 1.77, -15.745], [-3.076, 3.546, -14.146], [-1.538, 0.882, -14.146], [-4.614, 0.882, -14.146], [-3.075, -0.0, -12.248], [-1.538, 2.662, -12.248], [-4.612, 2.662, -12.248], [-3.078, -0.004, -10.392], [-1.539, 2.66, -10.392], [-4.615, 2.66, -10.392], [-4.615, -0.891, -9.758], [-1.539, 4.437, -9.758], [-3.077, 1.773, -9.758], [-4.615, -0.89, -7.883], [-1.539, 4.437, -7.883], [-3.077, 1.773, -7.883], [-3.076, 3.549, -7.238], [-1.539, 0.886, -7.238], [-4.615, 0.886, -7.238], [-1.538, 0.887, -5.352], [-3.076, -1.776, -5.352], [-4.614, 0.887, -5.353], [-4.614, -0.889, -4.721], [-1.538, 4.438, -4.721], [-3.076, 1.775, -4.721], [-4.614, -0.888, -2.836], [-1.538, 4.44, -2.836], [-3.076, 1.776, -2.836], [-3.076, 0.0, -2.205], [0.0, 0.0, -2.205], [-1.538, 2.664, -2.205], [-3.076, 0.0, -0.312], [0.0, 0.0, -0.312], [-1.538, 2.664, -0.312], [-4.614, -0.888, 0.312], [-1.538, 4.44, 0.312], [-3.076, 1.776, 0.312], [-4.614, -0.888, 2.199], [-1.538, 4.44, 2.199], [-3.076, 1.776, 2.199], [-1.538, 0.888, 2.83], [-3.076, -1.776, 2.83], [-4.614, 0.888, 2.83], [-1.538, 0.89, 4.736], [-3.075, -1.774, 4.736], [-4.613, 0.891, 4.736], [-4.613, -0.886, 5.34], [-1.537, 4.442, 5.343], [-3.075, 1.778, 5.342], [-4.612, -0.887, 7.251], [-3.074, 1.777, 7.252], [-1.536, 4.441, 7.254], [-1.536, 2.665, 7.858], [-4.612, 2.666, 7.858], [-3.075, 0.001, 7.858], [-1.54, 2.665, 9.78], [-3.077, 0.002, 9.78], [-4.616, 2.665, 9.78], [-3.077, 1.778, 10.381], [-1.539, 4.441, 10.382], [-4.615, -0.886, 10.381], [-0.002, 5.332, 12.425], [-1.54, 2.668, 12.425], [-3.078, 0.005, 12.425], [-0.002, 3.556, 13.995], [-1.54, 0.893, 13.995], [-3.078, 3.556, 13.995], [-3.078, 1.78, 14.01], [-1.54, 4.444, 14.01], [-0.002, 1.78, 14.01], [-3.078, 0.003, 15.643], [-0.002, 5.331, 15.643], [-1.54, 2.667, 15.643], [-1.54, 4.443, 17.316], [-3.078, 1.78, 17.316], [-0.002, 1.78, 17.316], [-3.078, 3.556, 17.317], [-0.002, 3.556, 17.317], [-1.54, 0.892, 17.317], [-3.078, 0.004, 18.988], [-0.002, 5.331, 18.988], [-1.54, 2.668, 18.988], [-1.54, 4.444, 20.65], [-3.078, 1.78, 20.65], [-0.002, 1.78, 20.65], [-3.078, 3.556, 20.649], [-0.003, 3.556, 20.649], [-1.541, 0.892, 20.649], [-3.078, 0.004, 22.308], [-0.002, 5.331, 22.308], [-1.54, 2.667, 22.308]]}, "structure_relaxed_in_r2scan": {"lattice_angstrom": [[0.0, 5.327, 0.0], [-4.614, -2.664, 0.0], [-0.003, 1.784, 39.71]], "species": ["B", "B", "B", "B", "B", "B", "Ta", "Ta", "Ta", "Si", "Si", "Si", "C", "C", "C", "Si", "Si", "Si", "C", "C", "C", "Si", "Si", "Si", "C", "C", "C", "Si", "Si", "Si", "C", "C", "C", "Si", "Si", "Si", "C", "C", "C", "Si", "Si", "Si", "C", "C", "C", "Si", "Si", "Si", "C", "C", "C", "Si", "Si", "Si", "C", "C", "C", "Si", "Si", "Si", "C", "C", "C", "Si", "Si", "Si", "Ta", "Ta", "Ta", "B", "B", "B", "B", "B", "B", "Ta", "Ta", "Ta", "B", "B", "B", "B", "B", "B", "Ta", "Ta", "Ta", "B", "B", "B", "B", "B", "B", "Ta", "Ta", "Ta"], "cartesian_positions_angstrom": [[-3.074, -0.004, -15.752], [-1.536, 2.66, -15.752], [-4.612, 2.66, -15.752], [-4.611, -0.892, -15.723], [-1.535, 4.435, -15.723], [-3.073, 1.771, -15.722], [-3.073, 3.548, -14.136], [-1.535, 0.884, -14.136], [-4.611, 0.884, -14.136], [-3.074, -0.002, -12.265], [-1.537, 2.66, -12.265], [-4.611, 2.66, -12.265], [-3.077, -0.001, -10.383], [-1.539, 2.662, -10.383], [-4.615, 2.662, -10.383], [-4.614, -0.889, -9.766], [-1.539, 4.438, -9.765], [-3.077, 1.775, -9.765], [-4.614, -0.889, -7.876], [-1.539, 4.439, -7.876], [-3.077, 1.774, -7.876], [-3.076, 3.55, -7.244], [-1.539, 0.888, -7.244], [-4.615, 0.887, -7.244], [-1.538, 0.888, -5.35], [-3.076, -1.777, -5.35], [-4.615, 0.887, -5.35], [-4.614, -0.889, -4.725], [-1.538, 4.439, -4.725], [-3.077, 1.775, -4.725], [-4.614, -0.888, -2.836], [-1.538, 4.44, -2.836], [-3.076, 1.776, -2.836], [-3.076, 0.0, -2.205], [0.0, 0.0, -2.205], [-1.538, 2.664, -2.205], [-3.076, 0.0, -0.312], [0.0, 0.0, -0.312], [-1.538, 2.664, -0.312], [-4.614, -0.888, 0.312], [-1.538, 4.44, 0.312], [-3.076, 1.776, 0.312], [-4.614, -0.888, 2.199], [-1.538, 4.44, 2.199], [-3.076, 1.776, 2.199], [-1.538, 0.888, 2.83], [-3.076, -1.776, 2.83], [-4.614, 0.888, 2.83], [-1.538, 0.888, 4.725], [-3.076, -1.775, 4.725], [-4.614, 0.889, 4.725], [-4.614, -0.887, 5.344], [-1.538, 4.44, 5.345], [-3.076, 1.777, 5.345], [-4.615, -0.886, 7.236], [-3.077, 1.778, 7.236], [-1.539, 4.441, 7.236], [-1.539, 2.666, 7.86], [-4.615, 2.666, 7.86], [-3.077, 0.002, 7.86], [-1.537, 2.665, 9.75], [-3.075, 0.001, 9.75], [-4.613, 2.665, 9.75], [-3.074, 1.777, 10.396], [-1.536, 4.44, 10.396], [-4.612, -0.887, 10.396], [-0.001, 5.33, 12.474], [-1.539, 2.667, 12.474], [-3.077, 0.003, 12.474], [-0.002, 3.556, 14.031], [-1.54, 0.892, 14.031], [-3.078, 3.556, 14.031], [-3.077, 1.779, 14.029], [-1.539, 4.443, 14.029], [-0.001, 1.779, 14.029], [-3.078, 0.004, 15.679], [-0.002, 5.331, 15.679], [-1.54, 2.668, 15.679], [-1.541, 4.444, 17.345], [-3.079, 1.78, 17.345], [-0.003, 1.78, 17.345], [-3.074, 3.554, 17.345], [0.001, 3.554, 17.345], [-1.536, 0.89, 17.345], [-3.079, 0.005, 19.014], [-0.003, 5.332, 19.014], [-1.541, 2.668, 19.014], [-1.54, 4.444, 20.665], [-3.078, 1.78, 20.665], [-0.002, 1.78, 20.665], [-3.076, 3.555, 20.654], [-0.0, 3.555, 20.654], [-1.538, 0.891, 20.654], [-3.076, 0.003, 22.298], [-0.0, 5.331, 22.298], [-1.538, 2.667, 22.298]]}}], "notes_on_the_results": {"notes": ["at electron barriers under 0.06 eV the Fermi level is inside r²SCAN's own conduction band, whose electrons may hold the barrier up", "the search could add or remove atoms at the chemical potentials given, as if from a reservoir, and the interface energy includes what that gained; had the two crystals been their only source, with pure elements left over, the same cells would give 2.75 J/m², or less if those elements reacted in turn"]}, "run_times": ["structure search with the learned potential PET-MAD, 2 runs (96 to 210 atoms): 336 to 637 s each on 16 vCPUs (Intel Xeon).", "r²SCAN relaxation in our DFT code (96 atoms): 152 s on 16 vCPUs (Intel Xeon).", "r²SCAN single point in our DFT code (96 atoms): 292 s on 16 vCPUs (Intel Xeon)."]}